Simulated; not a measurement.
{"formula": "YTaSn", "space_group": "P4/nmm", "property": "relaxed structure and formation energy", "method": {"name": "r²SCAN", "program": "dft", "known_error": "On alloys and other crystals with few anions or none in our tests, it missed measured formation enthalpies by 0.05 eV per atom and volumes by 1.5% on average. Its competing phases and elements may have used any of our builds. Put on one zero, their energies agreed within 0.13 meV per atom in nine of ten, but about one magnetic run in fifty ended in another state."}, "notes": ["A learned potential took the relaxation's first steps, and DFT finished it. No distortion of lower symmetry was looked for, except any that an order of spins or orbitals brings, so the crystal may be unstable against one.", "The values with spin–orbit coupling rest on a further run, with no atom moved and the spins started along c. All the others leave it out.", "The hull is built from a list of measured and predicted phases of these elements, in the same method. Most of those were relaxed by a learned potential and then loosely by DFT, which in a few left the potential's cell as it was.", "In our tests the cohesive energies of 22 transition metals missed by 0.4 eV per atom on average, and a compound carries its elements' errors in proportion.", "The states at the Fermi level are averaged over about 0.1 eV.", "Our list of phases has no other structure of this formula, so none was compared.", "r²SCAN puts grey tin, the reference for Sn, about 0.1 eV per atom too far below white tin, the metal (against the real difference in Mehl et al., arXiv:2010.07168). So a metal's formation energy can be about 0.1 eV too high for each Sn atom, as our fit to measured intermetallics also finds, with a wide scatter. That changes its energy above the hull only where elemental Sn is a competing phase.", "r²SCAN can give a metal moments that are too large, or that the real one lacks, and can choose the wrong order."], "structure": {"origin_choice": 2, "cell": {"a": 4.179, "c": 8.169}, "sites": [["Y", "2c", 0.25, 0.25, 0.349], ["Ta", "2a", 0.75, 0.25, 0], ["Sn", "2c", 0.25, 0.25, 0.7505]], "relaxed_in": "r²SCAN", "before_relaxation": {"source": "a calculated one from the Alexandria database", "space_group": "P4/nmm", "origin_choice": 2, "cell": {"a": 4.202, "c": 8.126}, "sites": [["Y", "2c", 0.25, 0.25, 0.3469], ["Ta", "2a", 0.75, 0.25, 0], ["Sn", "2c", 0.25, 0.25, 0.7468]]}}, "values": {"formation_energy_eV_per_atom": -0.47, "energy_above_hull_meV_per_atom": 107, "cohesive_energy_eV_per_atom": 5.58, "band_gap_eV": 0.0, "states_at_fermi_level_per_eV_per_atom": 0.39, "unenhanced_sommerfeld_coefficient_mJ_per_K2_per_mol_of_atoms": 0.92, "density_g_per_cm3": 9.04, "volume_Å3_per_atom": 23.78, "magnetic_order": "ferromagnetic", "kind_of_order_is_decided_in_this_method": true, "net_moment_μB_per_formula_unit": 0.6, "formation_energy_with_spin_orbit_eV_per_atom": -0.472, "band_gap_with_spin_orbit_eV": 0.0, "states_at_fermi_level_with_spin_orbit_per_eV_per_atom": 0.4, "dimensions_of_bonding": 3, "is_polar": false, "nearest_neighbours_Å": {"Ta–Sn": 2.92, "Y–Sn": 3.06}, "neighbours": {"Y": "5 Sn (4 at 3.06 and 1 at 3.28 Å), 4 Ta at 3.53 Å and 4 Y at 3.85 Å", "Ta": "4 Sn at 2.92 Å, 4 Ta at 2.96 Å and 4 Y at 3.53 Å", "Sn": "4 Ta at 2.92 Å and 5 Y (4 at 3.06 and 1 at 3.28 Å)"}, "lowest_mixture_of_other_formulas": [{"formula": "YSn", "space_group": "Cmcm", "share_of_atoms": 0.444, "formation_energy_eV_per_atom": -0.853, "structure_is_by_analogy": true}, {"formula": "Ta15Sn", "space_group": "Fm-3", "share_of_atoms": 0.356, "formation_energy_eV_per_atom": -0.055, "structure_is_from": "our own calculations"}, {"formula": "Y5Sn4", "space_group": "Pnma", "share_of_atoms": 0.2, "formation_energy_eV_per_atom": -0.891, "structure_is_from": "the Materials Project"}], "energy_above_that_mixture_meV_per_atom": 107}, "notes_on_the_results": {"notes": ["The formation energy is relative to hcp Y (ferromagnetic in r²SCAN, unlike the real metal; the moments lower that metal by about 40 meV per Y atom), bcc Ta and grey Sn."]}, "run_times": {"relaxation_and_ground_state": ["The learned potential PET-MAD, first guess at the structure, which DFT may not use (6 atoms): 16 s on 4 vCPUs (AMD EPYC).", "r²SCAN single point, 10 runs: from 8 s (6 atoms, 294 k-points, light settings) to 38 s (12 atoms, 196 k-points, spin-polarised, light settings) on 4 vCPUs (Intel Xeon), summing to 3.6 min.", "r²SCAN single point, 4 runs (spin-polarised): from 9 s (12 atoms, 150 k-points, light settings) to 29 s (12 atoms, 192 k-points, light settings) on 16 vCPUs, summing to 76 s.", "r²SCAN relaxation (6 atoms, 294 k-points, spin-polarised, 6 steps): 16 s on 16 vCPUs (Intel Xeon).", "r²SCAN single point with band energies (6 atoms, 576 k-points, bands at 160 k-points, spin-polarised): 11 s on 16 vCPUs (Intel Xeon).", "r²SCAN single point with density of states (6 atoms, 128 k-points, 1,024-point k-mesh for the density of states, spin-polarised): 24 s on 4 vCPUs (Intel Xeon).", "r²SCAN+SOC single point with density of states (6 atoms, 128 k-points, 1,024-point k-mesh for the density of states): 11 s on 16 vCPUs (AMD EPYC).", "Together these used 48 vCPU-minutes."]}}